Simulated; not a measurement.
{"formula": "Lu2Ni2In", "space_group": "Cmmm", "property": "relaxed structure and formation energy", "method": {"name": "r²SCAN", "program": "dft", "known_error": "On alloys and other crystals with few anions or none in our tests, it missed measured formation enthalpies by 0.05 eV per atom and volumes by 1.5% on average. Its competing phases and elements may have used one too. Put on one zero, their energies agreed within 0.13 meV per atom in nine of ten, but about one magnetic run in fifty ended in another state."}, "notes": ["A learned potential took the relaxation's first steps, and DFT finished it. No distortion of lower symmetry was looked for, except any that an order of spins or orbitals brings, so the crystal may be unstable against one.", "The hull is built from a list of measured and predicted phases of these elements, in the same method. Most of those were relaxed by a learned potential and then loosely by DFT, which in a few left the potential's cell as it was.", "In our tests the cohesive energies of 22 transition metals missed by 0.4 eV per atom on average, and a compound carries its elements' errors in proportion.", "The states at the Fermi level are averaged over about 0.1 eV."], "values": {"formation_energy_eV_per_atom": -0.553, "energy_above_hull_meV_per_atom": 0, "cohesive_energy_eV_per_atom": 4.63, "band_gap_eV": 0.0, "states_at_fermi_level_per_eV_per_atom": 0.49, "unenhanced_sommerfeld_coefficient_mJ_per_K2_per_mol_of_atoms": 1.15, "density_g_per_cm3": 10.15, "volume_Å3_per_atom": 19.04, "magnetic_order": "none", "dimensions_of_bonding": 3, "is_polar": false, "nearest_neighbours_Å": {"Ni–Ni": 2.4, "Lu–Ni": 2.74, "Ni–In": 2.77}, "neighbours": {"Lu": "6 Ni (4 at 2.74 and 2 at 2.87 Å), 4 In at 3.26 Å and 4 Lu (2 at 3.55 and 2 at 3.64 Å)", "Ni": "2 Ni at 2.40 Å (107° apart), 6 Lu (4 at 2.74 and 2 at 2.87 Å) and 1 In at 2.77 Å", "In": "2 Ni at 2.77 Å (180° apart), 8 Lu at 3.26 Å and 2 In at 3.55 Å"}, "lowest_mixture_of_other_formulas": [{"formula": "Lu5Ni2In4", "space_group": "Pbam", "share_of_atoms": 0.55, "formation_energy_eV_per_atom": -0.573, "structure_is_from": "the Materials Project"}, {"formula": "LuNi2", "space_group": "Fd-3m", "share_of_atoms": 0.45, "formation_energy_eV_per_atom": -0.464, "structure_is_from": "the Materials Project"}], "energy_above_that_mixture_meV_per_atom": -29}, "structure": {"cell": {"a": 3.842, "b": 13.957, "c": 3.55}, "sites": [["Lu", "4i", 0, 0.1394, 0], ["Ni", "4j", 0, 0.3012, 0.5], ["In", "2c", 0.5, 0, 0.5]], "relaxed_in": "r²SCAN", "before_relaxation": {"source": "a calculated one from the Materials Project", "space_group": "Cmmm", "cell": {"a": 3.829, "b": 13.989, "c": 3.533}, "sites": [["Lu", "4i", 0, 0.1399, 0], ["Ni", "4j", 0, 0.3016, 0.5], ["In", "2c", 0.5, 0, 0.5]]}}, "notes_on_the_results": {"notes": ["The formation energy is relative to hcp Lu (ferromagnetic in r²SCAN, unlike the real metal; the moments lower it by about 25 meV per atom), ferromagnetic fcc Ni and tetragonal In.", "Another structure of this formula, one built by analogy with a form of La₂Ni₂In, in space group Pbam, lies 15 meV per atom above the crystal.", "The relaxed crystal is itself among the listed phases, one from the Materials Project, and the Materials Project or the COD lists a sample in its space group.", "No lower state came from starting with parallel or opposed spins."]}, "run_times": {"relaxation_and_ground_state": ["r²SCAN single point, 11 runs: from 8 s (5 atoms, 324 k-points, light settings) to 32 s (10 atoms, 192 k-points, spin-polarised, light settings) on 4 vCPUs, summing to 3.3 min.", "r²SCAN single point (10 atoms, 192 k-points, spin-polarised, light settings): 10 s on 16 vCPUs (AMD EPYC).", "r²SCAN relaxation (5 atoms, 384 k-points, 6 steps): 30 s on 4 vCPUs (Intel Xeon).", "r²SCAN relaxation (5 atoms, 896 k-points, 5 steps): 15 s on 16 vCPUs (AMD EPYC).", "r²SCAN single point with band energies (5 atoms, 448 k-points, bands at 369 k-points): 46 s on 4 vCPUs (Intel Xeon).", "Together these used 25 vCPU-minutes."]}}